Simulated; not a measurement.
{"formula": "BaCu2Ge3O9·H2O", "space_group": "Cmcm", "property": "Bader charges", "method": {"name": "r²SCAN+U (U = 3 eV on Cu), with Bader's analysis of the density", "program": "our DFT code", "known_error": "In our tests on over 100 crystals, our DFT code's and VASP's mean charges of an element differed by 0.01 e in the median, and by about 0.3 e at most, in perchlorates, where our DFT code's match a calculation with all the electrons."}, "notes": ["Sites are numbered by element in the order of the structure's list, and are given only where an element's atoms differ by 0.05 e or more.", "A Bader charge is not an oxidation state: in a salt it's usually smaller, and in an alloy it also counts how the atoms share the space.", "Our own script averages the atoms' charges, and gives any maximum of the density on a bond between two like atoms of a non-metal or metalloid to those atoms.", "The remaining notes are on the crystal's structure and ground state.", "In our tests on ten oxides and oxychlorides of divalent Cu, the gap in r²SCAN with a U missed measured ones by 0.4 eV on average, and was from 1.0 too narrow to 0.4 too wide.", "r²SCAN+U can choose the wrong magnetic order, or give one to a crystal that really has none."], "caution": "The crystal's structure or ground state is in some doubt; see the notes after the results.", "values": {"mean_charges_e": {"Ba": 1.69, "Cu": 1.23, "Ge": 2.5, "O": -1.29, "H": 0.63}, "charges_of_unlike_sites_e": {"Ge1": 2.54, "Ge2": 2.48, "O1": -1.38, "O2": -1.29, "O3": -1.22, "O4": -1.26, "O5": -1.32}, "mean_basin_volumes_Å3": {"Ba": 24.7, "Cu": 9.6, "Ge": 7.2, "O": 14.0, "H": 2.0}}, "structure": {"cell": {"a": 5.599, "b": 10.968, "c": 13.639}, "sites": [["Ba", "4c", 0, 0.1688, 0.25], ["Cu", "8d", 0.25, 0.25, 0], ["Ge", "4a", 0, 0, 0], ["Ge", "8f", 0, 0.4723, 0.1228], ["O", "4c", 0, 0.4489, 0.25], ["O", "4c", 0, 0.7594, 0.25], ["O", "8f", 0, 0.1521, 0.5569], ["O", "8f", 0, 0.3194, 0.0851], ["O", "16h", 0.2421, 0.0547, 0.0928], ["H", "8f", 0, 0.1896, 0.6905]], "relaxed_in": "r²SCAN+U (U = 3 eV on Cu)", "starting_structure": "a calculated one from the Materials Project"}, "ground_state": {"method": "r²SCAN+U", "program": "our DFT code", "energy_above_hull_meV_per_atom": 0, "magnetic_order": "ferromagnetic", "kind_of_order_is_decided_in_this_method": false}, "notes_on_the_results": {"notes": ["The remaining notes are on the crystal's structure and ground state.", "The magnetic order is undecided, since the lowest states are too close to rank with confidence."]}, "run_times": {"this_property": ["Our DFT code, r²SCAN+U single point with Bader charges (36 atoms, 120 k-points, spin-polarised): 91 s on 16 vCPUs (AMD EPYC)."]}}